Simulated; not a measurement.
{"series": "Guests making the same hops into vacancies of amorphous Cu₅₀Zr₅₀: hop 1, between sites of Cu", "what_changes": "the guest", "about": "These values are gathered from the members' own records, and the series may have further members that aren't given here. A pair of members is compared in the methods that have both. The methods disagree on it if two put it in opposite orders, each by more than any stated margin, and it's otherwise too close to tell if one is within that margin. Signs are counted likewise. A percentage is null where the mean size is within the margin. Agreement between methods doesn't show that they're right.", "quantities": [{"quantity": "the energy of putting the guest on that site, against both elements, in eV", "methods_and_checks": ["Plane-wave PAW DFT, on paths that a learned potential proposed, in cells of 100 to 120 atoms that learned potentials quenched. The other methods are single points on them, and PBEsol's and RPBE's are scaled to their own volumes. This missed its check. In 14 cases in glasses of metals alone, changes between guests in the main method's mean activation over the host's own atom were set against those in measured activation energies of diffusion (Hahn et al., 1987; Dörner and Mehrer, 1991; Sharma et al., 1994; Faupel et al., 2003). They were off by a mean of 0.28 eV, or 99% of their measured size, and 3 of the 6 over 0.3 eV had the right sign. No barrier, binding, substitution energy or vacancy's energy was checked by itself. Sites differ, and one guest's barriers in one host scatter by a median 60% of their mean."], "members": [{"member": "Li", "r²SCAN": 0.85, "PBEsol": 0.84, "RPBE": 0.75}, {"member": "B", "r²SCAN": -0.03, "PBEsol": -0.06, "RPBE": 0.05}, {"member": "Na", "note": "With no vacancy beside it, the guest slid 1.4 Å off the site.", "r²SCAN": 1.92, "PBEsol": 2.01, "RPBE": 1.7}, {"member": "Mg", "r²SCAN": 1.02, "PBEsol": 1.01, "RPBE": 0.88}, {"member": "Al", "r²SCAN": -0.3, "PBEsol": -0.24, "RPBE": -0.31}, {"member": "Si", "r²SCAN": -1.03, "PBEsol": -1.14, "RPBE": -1.0}, {"member": "P", "r²SCAN": -2.27, "PBEsol": -2.21, "RPBE": -1.98}, {"member": "K", "note": "With no vacancy beside it, the guest slid 1.4 Å off the site.", "r²SCAN": 3.14, "PBEsol": 3.16, "RPBE": 3.03}, {"member": "Ti", "r²SCAN": 0.99, "PBEsol": 0.89, "RPBE": 0.86}, {"member": "V", "r²SCAN": 0.88, "PBEsol": 1.08, "RPBE": 0.95}, {"member": "Cr"}, {"member": "Mn"}, {"member": "Fe"}, {"member": "Co"}, {"member": "Ni"}, {"member": "Zn", "r²SCAN": -0.1, "PBEsol": -0.07, "RPBE": -0.05}, {"member": "Ga", "r²SCAN": -0.61, "PBEsol": -0.59, "RPBE": -0.51}, {"member": "Ge", "r²SCAN": -0.88, "PBEsol": -0.94, "RPBE": -0.79}, {"member": "Y", "note": "With no vacancy beside it, the guest slid 1.8 Å off the site.", "r²SCAN": 0.31, "PBEsol": 0.23, "RPBE": 0.06}, {"member": "Zr", "r²SCAN": 1.4, "PBEsol": 1.25, "RPBE": 1.23}, {"member": "Nb", "r²SCAN": 1.31, "PBEsol": 1.25, "RPBE": 1.17}, {"member": "Mo", "r²SCAN": 1.06, "PBEsol": 1.03, "RPBE": 0.94}, {"member": "Ru", "r²SCAN": -0.49, "PBEsol": -0.31, "RPBE": -0.45}, {"member": "Rh", "r²SCAN": -1.16, "PBEsol": -0.99, "RPBE": -1.08}, {"member": "Pd", "r²SCAN": -0.83, "PBEsol": -0.82, "RPBE": -0.81}, {"member": "Ag", "r²SCAN": 0.62, "PBEsol": 0.51, "RPBE": 0.56}, {"member": "In", "r²SCAN": 0.37, "PBEsol": 0.42, "RPBE": 0.48}, {"member": "Sn", "r²SCAN": -0.05, "PBEsol": 0.0, "RPBE": 0.0}, {"member": "Sb", "r²SCAN": -0.3, "PBEsol": -0.3, "RPBE": -0.25}, {"member": "La", "note": "With no vacancy beside it, the guest slid 1.7 Å off the site.", "r²SCAN": 0.58, "PBEsol": 0.47, "RPBE": 0.32}, {"member": "Hf", "r²SCAN": 1.43, "PBEsol": 1.3, "RPBE": 1.27}, {"member": "Ta", "r²SCAN": 1.48, "PBEsol": 1.38, "RPBE": 1.31}, {"member": "W", "r²SCAN": 1.49, "PBEsol": 1.4, "RPBE": 1.32}, {"member": "Re", "r²SCAN": 0.46, "PBEsol": 0.57, "RPBE": 0.45}, {"member": "Ir", "r²SCAN": -1.44, "PBEsol": -1.17, "RPBE": -1.31}, {"member": "Pt", "r²SCAN": -1.75, "PBEsol": -1.54, "RPBE": -1.61}, {"member": "Au", "r²SCAN": -0.55, "PBEsol": -0.53, "RPBE": -0.5}]}, {"quantity": "the guest's binding to the vacancy, positive where they attract, in eV", "methods_and_checks": ["Plane-wave PAW DFT, on paths that a learned potential proposed, in cells of 100 to 120 atoms that learned potentials quenched. The other methods are single points on them, and PBEsol's and RPBE's are scaled to their own volumes. This missed its check. In 14 cases in glasses of metals alone, changes between guests in the main method's mean activation over the host's own atom were set against those in measured activation energies of diffusion (Hahn et al., 1987; Dörner and Mehrer, 1991; Sharma et al., 1994; Faupel et al., 2003). They were off by a mean of 0.28 eV, or 99% of their measured size, and 3 of the 6 over 0.3 eV had the right sign. No barrier, binding, substitution energy or vacancy's energy was checked by itself. Sites differ, and one guest's barriers in one host scatter by a median 60% of their mean."], "members": [{"member": "Li", "r²SCAN": 0.05, "PBEsol": 0.06, "RPBE": 0.08}, {"member": "B", "note": "The vacancy didn't stay open beside this guest."}, {"member": "Na", "note": "Its record lists a doubt.", "r²SCAN": 0.22, "PBEsol": 0.24, "RPBE": 0.11}, {"member": "Mg", "r²SCAN": 0.42, "PBEsol": 0.43, "RPBE": 0.43}, {"member": "Al", "note": "Its record lists a doubt.", "r²SCAN": 0.03, "PBEsol": 0.05, "RPBE": 0.01}, {"member": "Si", "note": "The vacancy didn't stay open beside this guest."}, {"member": "P", "note": "The vacancy didn't stay open beside this guest."}, {"member": "K", "note": "Its record lists a doubt.", "r²SCAN": 0.15, "PBEsol": 0.18, "RPBE": 0.03}, {"member": "Ti", "note": "The pair falls from its start with hardly any barrier, so that is no resting place."}, {"member": "V", "r²SCAN": 0.08, "PBEsol": -0.04, "RPBE": 0.01}, {"member": "Cr"}, {"member": "Mn"}, {"member": "Fe"}, {"member": "Co"}, {"member": "Ni"}, {"member": "Zn", "note": "Its record lists a doubt.", "r²SCAN": -0.02, "PBEsol": -0.01, "RPBE": 0.02}, {"member": "Ga", "note": "Its record lists a doubt.", "r²SCAN": 0.0, "PBEsol": -0.01, "RPBE": 0.03}, {"member": "Ge", "note": "Its record lists a doubt.", "r²SCAN": -0.01, "PBEsol": -0.03, "RPBE": 0.0}, {"member": "Y", "note": "Its record lists a doubt.", "r²SCAN": -0.15, "PBEsol": -0.13}, {"member": "Zr", "note": "The guest's places with and without the vacancy are 1.6 Å apart, so the difference between two sites might count as binding."}, {"member": "Nb", "note": "The pair falls from its start with hardly any barrier, so that is no resting place."}, {"member": "Mo", "note": "Its record lists a doubt.", "r²SCAN": 0.22, "PBEsol": 0.26}, {"member": "Ru", "note": "Its record lists a doubt.", "r²SCAN": 0.15, "RPBE": 0.13}, {"member": "Rh", "note": "Its record lists a doubt.", "r²SCAN": 0.12, "PBEsol": 0.11, "RPBE": 0.11}, {"member": "Pd", "note": "Its record lists a doubt.", "r²SCAN": 0.11, "PBEsol": 0.1, "RPBE": 0.12}, {"member": "Ag", "r²SCAN": 0.21, "PBEsol": 0.21, "RPBE": 0.25}, {"member": "In", "r²SCAN": 0.54, "PBEsol": 0.53, "RPBE": 0.55}, {"member": "Sn", "r²SCAN": 0.57, "PBEsol": 0.56, "RPBE": 0.55}, {"member": "Sb", "r²SCAN": 0.73, "PBEsol": 0.69, "RPBE": 0.62}, {"member": "La", "note": "Its record lists a doubt.", "r²SCAN": -0.17, "RPBE": -0.38}, {"member": "Hf", "note": "The guest's places with and without the vacancy are 1.8 Å apart, so the difference between two sites would count as binding."}, {"member": "Ta", "note": "The pair falls from its start with hardly any barrier, so that is no resting place."}, {"member": "W", "note": "Its record lists a doubt.", "r²SCAN": 0.17, "PBEsol": 0.22, "RPBE": 0.15}, {"member": "Re", "note": "Its record lists a doubt.", "r²SCAN": 0.16, "PBEsol": 0.22, "RPBE": 0.14}, {"member": "Ir", "r²SCAN": 0.14, "PBEsol": 0.14, "RPBE": 0.13}, {"member": "Pt", "note": "Its record lists a doubt.", "r²SCAN": 0.15, "PBEsol": 0.13, "RPBE": 0.14}, {"member": "Au", "note": "Its record lists a doubt.", "r²SCAN": 0.16, "PBEsol": 0.17, "RPBE": 0.2}]}, {"quantity": "the hop's barrier, in eV", "methods_and_checks": ["Plane-wave PAW DFT, on paths that a learned potential proposed, in cells of 100 to 120 atoms that learned potentials quenched. The other methods are single points on them, and PBEsol's and RPBE's are scaled to their own volumes. This missed its check. In 14 cases in glasses of metals alone, changes between guests in the main method's mean activation over the host's own atom were set against those in measured activation energies of diffusion (Hahn et al., 1987; Dörner and Mehrer, 1991; Sharma et al., 1994; Faupel et al., 2003). They were off by a mean of 0.28 eV, or 99% of their measured size, and 3 of the 6 over 0.3 eV had the right sign. No barrier, binding, substitution energy or vacancy's energy was checked by itself. Sites differ, and one guest's barriers in one host scatter by a median 60% of their mean."], "members": [{"member": "Li", "note": "The guest hardly rests at its start, as its path rises by under 0.05 eV, on the band or in the single points."}, {"member": "B", "note": "Beside this guest, a host atom (Cu) moved into the vacancy, so the guest doesn't make this hop."}, {"member": "Na", "note": "From both sites the guest relaxed to within 1 Å of one place, so it makes no hop between them."}, {"member": "Mg", "note": "From both sites the guest relaxed to within 1 Å of one place, so it makes no hop between them."}, {"member": "Al", "note": "Its record lists a doubt.", "r²SCAN": 0.2}, {"member": "Si", "note": "Beside this guest, a host atom (Cu) moved into the vacancy, so the guest doesn't make this hop."}, {"member": "P", "note": "Beside this guest, a host atom (Cu) moved into the vacancy, so the guest doesn't make this hop."}, {"member": "K", "note": "From both sites the guest relaxed to within 1 Å of one place, so it makes no hop between them."}, {"member": "Ti", "note": "The guest hardly rests at its start, as its path rises by under 0.05 eV, on the band or in the single points."}, {"member": "V", "r²SCAN": 0.08, "PBEsol": 0.17, "RPBE": 0.13}, {"member": "Cr"}, {"member": "Mn"}, {"member": "Fe"}, {"member": "Co"}, {"member": "Ni"}, {"member": "Cu", "r²SCAN": 0.57, "PBEsol": 0.59, "RPBE": 0.5}, {"member": "Zn", "note": "Its record lists a doubt.", "r²SCAN": 0.29, "PBEsol": 0.31}, {"member": "Ga", "note": "Its record lists a doubt.", "r²SCAN": 0.29, "PBEsol": 0.34}, {"member": "Ge", "note": "Its record lists a doubt.", "r²SCAN": 0.3, "PBEsol": 0.36, "RPBE": 0.39}, {"member": "Y", "note": "From both sites the guest relaxed to within 1 Å of one place, so it makes no hop between them."}, {"member": "Zr", "note": "From both sites the guest relaxed to within 1 Å of one place, so it makes no hop between them."}, {"member": "Nb", "note": "The guest hardly rests at its start, as its path rises by under 0.05 eV, on the band or in the single points."}, {"member": "Mo", "note": "Its record lists a doubt.", "r²SCAN": 0.24, "PBEsol": 0.34, "RPBE": 0.3}, {"member": "Ru", "note": "Its record lists a doubt.", "r²SCAN": 0.56, "PBEsol": 0.63, "RPBE": 0.6}, {"member": "Rh", "note": "Its record lists a doubt.", "r²SCAN": 0.57, "PBEsol": 0.58, "RPBE": 0.57}, {"member": "Pd", "note": "Its record lists a doubt.", "r²SCAN": 0.43, "PBEsol": 0.44, "RPBE": 0.41}, {"member": "Ag", "note": "From both sites the guest relaxed to within 1 Å of one place, so it makes no hop between them."}, {"member": "In", "note": "From both sites the guest relaxed to within 1 Å of one place, so it makes no hop between them."}, {"member": "Sn", "note": "From both sites the guest relaxed to within 1 Å of one place, so it makes no hop between them."}, {"member": "Sb", "note": "From both sites the guest relaxed to within 1 Å of one place, so it makes no hop between them."}, {"member": "La", "note": "From both sites the guest relaxed to within 1 Å of one place, so it makes no hop between them."}, {"member": "Hf", "note": "From both sites the guest relaxed to within 1 Å of one place, so it makes no hop between them."}, {"member": "Ta", "note": "The guest hardly rests at its start, as its path rises by under 0.05 eV, on the band or in the single points."}, {"member": "W", "note": "Its record lists a doubt.", "PBEsol": 0.37, "RPBE": 0.36}, {"member": "Re", "note": "Its record lists a doubt.", "r²SCAN": 0.55, "PBEsol": 0.62, "RPBE": 0.59}, {"member": "Ir", "r²SCAN": 0.76, "PBEsol": 0.73, "RPBE": 0.76}, {"member": "Pt", "note": "Its record lists a doubt.", "r²SCAN": 0.71, "PBEsol": 0.75, "RPBE": 0.77}, {"member": "Au", "note": "Its record lists a doubt.", "r²SCAN": 0.49, "PBEsol": 0.57, "RPBE": 0.56}]}, {"quantity": "the energy of forming the vacancy beside the guest and making the hop, over that for the host's own atom, in eV", "methods_and_checks": ["Plane-wave PAW DFT, on paths that a learned potential proposed, in cells of 100 to 120 atoms that learned potentials quenched. The other methods are single points on them, and PBEsol's and RPBE's are scaled to their own volumes. This missed its check. In 14 cases in glasses of metals alone, changes between guests in the main method's mean activation over the host's own atom were set against those in measured activation energies of diffusion (Hahn et al., 1987; Dörner and Mehrer, 1991; Sharma et al., 1994; Faupel et al., 2003). They were off by a mean of 0.28 eV, or 99% of their measured size, and 3 of the 6 over 0.3 eV had the right sign. No barrier, binding, substitution energy or vacancy's energy was checked by itself. Sites differ, and one guest's barriers in one host scatter by a median 60% of their mean."], "members": [{"member": "Li", "note": "The guest hardly rests at its start, as its path rises by under 0.05 eV, on the band or in the single points."}, {"member": "B", "note": "Beside this guest, a host atom (Cu) moved into the vacancy, so the guest doesn't make this hop."}, {"member": "Na", "note": "From both sites the guest relaxed to within 1 Å of one place, so it makes no hop between them."}, {"member": "Mg", "note": "From both sites the guest relaxed to within 1 Å of one place, so it makes no hop between them."}, {"member": "Al", "note": "Its record lists a doubt.", "r²SCAN": -0.4, "PBEsol": -0.45, "RPBE": -0.31}, {"member": "Si", "note": "Beside this guest, a host atom (Cu) moved into the vacancy, so the guest doesn't make this hop."}, {"member": "P", "note": "Beside this guest, a host atom (Cu) moved into the vacancy, so the guest doesn't make this hop."}, {"member": "K", "note": "From both sites the guest relaxed to within 1 Å of one place, so it makes no hop between them."}, {"member": "Ti", "note": "The guest hardly rests at its start, as its path rises by under 0.05 eV, on the band or in the single points."}, {"member": "V", "r²SCAN": -0.58, "PBEsol": -0.38, "RPBE": -0.38}, {"member": "Cr"}, {"member": "Mn"}, {"member": "Fe"}, {"member": "Co"}, {"member": "Ni"}, {"member": "Zn", "note": "Its record lists a doubt.", "r²SCAN": -0.26, "PBEsol": -0.26, "RPBE": -0.24}, {"member": "Ga", "note": "Its record lists a doubt.", "PBEsol": -0.24, "RPBE": -0.18}, {"member": "Ge", "note": "Its record lists a doubt.", "r²SCAN": -0.26, "RPBE": -0.12}, {"member": "Y", "note": "From both sites the guest relaxed to within 1 Å of one place, so it makes no hop between them."}, {"member": "Zr", "note": "From both sites the guest relaxed to within 1 Å of one place, so it makes no hop between them."}, {"member": "Nb", "note": "The guest hardly rests at its start, as its path rises by under 0.05 eV, on the band or in the single points."}, {"member": "Mo", "note": "Its record lists a doubt.", "r²SCAN": -0.55, "PBEsol": -0.51, "RPBE": -0.39}, {"member": "Ru", "note": "Its record lists a doubt.", "r²SCAN": -0.16, "PBEsol": -0.15, "RPBE": -0.04}, {"member": "Rh", "note": "Its record lists a doubt.", "r²SCAN": -0.12, "PBEsol": -0.12, "RPBE": -0.04}, {"member": "Pd", "note": "Its record lists a doubt.", "r²SCAN": -0.26, "PBEsol": -0.25, "RPBE": -0.21}, {"member": "Ag", "note": "From both sites the guest relaxed to within 1 Å of one place, so it makes no hop between them."}, {"member": "In", "note": "From both sites the guest relaxed to within 1 Å of one place, so it makes no hop between them."}, {"member": "Sn", "note": "From both sites the guest relaxed to within 1 Å of one place, so it makes no hop between them."}, {"member": "Sb", "note": "From both sites the guest relaxed to within 1 Å of one place, so it makes no hop between them."}, {"member": "La", "note": "From both sites the guest relaxed to within 1 Å of one place, so it makes no hop between them."}, {"member": "Hf", "note": "From both sites the guest relaxed to within 1 Å of one place, so it makes no hop between them."}, {"member": "Ta", "note": "The guest hardly rests at its start, as its path rises by under 0.05 eV, on the band or in the single points."}, {"member": "W", "note": "Its record lists a doubt.", "r²SCAN": -0.46, "PBEsol": -0.44, "RPBE": -0.3}, {"member": "Re", "note": "Its record lists a doubt.", "r²SCAN": -0.18, "RPBE": -0.05}, {"member": "Ir", "r²SCAN": 0.05, "PBEsol": 0.01, "RPBE": 0.13}, {"member": "Pt", "note": "Its record lists a doubt.", "r²SCAN": -0.01, "PBEsol": 0.04, "RPBE": 0.13}, {"member": "Au", "note": "Its record lists a doubt.", "r²SCAN": -0.25, "PBEsol": -0.18, "RPBE": -0.14}]}]}